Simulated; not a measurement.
{"formula": "MgAu2Ga2", "space_group": "P6_3/mmc", "property": "relaxed structure and formation energy", "method": {"name": "r²SCAN", "program": "our DFT code", "known_error": "On alloys and other crystals with few anions or none in our tests, it missed measured formation enthalpies by 0.05 eV per atom and volumes by 1.5% on average. Its competing phases and elements may have used any of our builds. Put on one zero, their energies agreed within 0.13 meV per atom in nine of ten, but about one magnetic run in fifty ended in another state."}, "notes": ["A learned potential took the relaxation's first steps, and DFT finished it. No distortion of lower symmetry was looked for, except any that an order of spins or orbitals brings, so the crystal may be unstable against one.", "The values with spin–orbit coupling rest on a further run, with no atom moved. All the others leave it out. In our tests on six compounds, our DFT code and VASP differed by 0.01 eV per atom on average in the coupling's effect on the formation energy.", "The hull is built from a list of measured and predicted phases of these elements, in the same method. Most of those were relaxed by a learned potential and then loosely by DFT, which in a few left the potential's cell as it was.", "In our tests the cohesive energies of 22 transition metals missed by 0.4 eV per atom on average, and a compound carries its elements' errors in proportion.", "The states at the Fermi level are averaged over about 0.1 eV.", "The formation energy is relative to hcp Mg, fcc Au and α-Ga."], "values": {"formation_energy_eV_per_atom": -0.357, "energy_above_hull_meV_per_atom": 22, "cohesive_energy_eV_per_atom": 3.2, "band_gap_eV": 0.0, "states_at_fermi_level_per_eV_per_atom": 0.37, "unenhanced_sommerfeld_coefficient_mJ_per_K2_per_mol_of_atoms": 0.87, "density_g_per_cm3": 9.44, "volume_Å3_per_atom": 19.63, "magnetic_order": "none", "formation_energy_with_spin_orbit_eV_per_atom": -0.381, "band_gap_with_spin_orbit_eV": 0.0, "states_at_fermi_level_with_spin_orbit_per_eV_per_atom": 0.38, "dimensions_of_bonding": 3, "is_polar": false, "nearest_neighbours_Å": {"Au–Ga": 2.58, "Mg–Au": 2.86}, "neighbours": {"Mg": "6 Au at 2.86 Å and 6 Ga at 3.25 Å", "Au": "4 Ga (3 at 2.58 and 1 at 2.60 Å), 1 Au at 2.81 Å and 3 Mg at 2.86 Å", "Ga": "4 Au (3 at 2.58 and 1 at 2.60 Å), 3 Ga at 3.14 Å and 3 Mg at 3.25 Å"}, "lowest_mixture_of_other_formulas": [{"formula": "AuGa2", "space_group": "Fm-3m", "share_of_atoms": 0.6, "formation_energy_eV_per_atom": -0.225, "structure_is_from": "the Materials Project"}, {"formula": "MgAu", "space_group": "Pm-3m", "share_of_atoms": 0.4, "formation_energy_eV_per_atom": -0.61, "structure_is_from": "the Materials Project"}], "energy_above_that_mixture_meV_per_atom": 22}, "structure": {"cell": {"a": 4.313, "c": 12.184}, "sites": [["Mg", "2b", 0, 0, 0.25], ["Au", "4f", "1/3", "2/3", 0.1348], ["Ga", "4f", "1/3", "2/3", 0.5782]], "relaxed_in": "r²SCAN", "before_relaxation": {"source": "a calculated one, made by putting other elements into a structure from the Materials Project or the Crystallography Open Database and relaxing it with the learned potential PET-OMat", "space_group": "P6_3/mmc", "cell": {"a": 4.252, "c": 12.986}, "sites": [["Mg", "2b", 0, 0, 0.25], ["Au", "4f", "1/3", "2/3", 0.1401], ["Ga", "4f", "1/3", "2/3", 0.5663]]}}, "notes_on_the_results": {"notes": ["Another structure of this formula, one from Alexandria in space group Pmmn, is level with the crystal, and its volume is about 6% smaller.", "No lower state came from starting with parallel spins."]}, "run_times": {"relaxation_and_ground_state": ["The learned potential PET-MAD, first guess at the structure, which DFT may not use (10 atoms): 12 s on 4 vCPUs (Intel Xeon).", "Our DFT code, r²SCAN single point, 5 runs (10 atoms): from 8 s (192 k-points, light settings) to 20 s (576 k-points) on 4 vCPUs (AMD EPYC), summing to 63 s.", "Our DFT code, r²SCAN relaxation (10 atoms, 243 k-points, 8 steps): 23 s on 4 vCPUs (AMD EPYC).", "Our DFT code, r²SCAN relaxation (10 atoms, 576 k-points, 5 steps): 13 s on 16 vCPUs (AMD EPYC).", "Our DFT code, r²SCAN single point with band energies (10 atoms, 324 k-points, bands at 120 k-points): 12 s on 16 vCPUs (AMD EPYC).", "Our DFT code, r²SCAN single point with density of states (10 atoms, 147 k-points, 1,176-point k-mesh for the density of states): 22 s on 4 vCPUs (AMD EPYC).", "Our DFT code, r²SCAN+SOC single point with density of states (10 atoms, 147 k-points, 1,176-point k-mesh for the density of states): 25 s on 16 vCPUs (AMD EPYC).", "Together these used 21 vCPU-minutes."]}}